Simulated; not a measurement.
{"formula": "Cu2AgAu2Al2", "space_group": "C2/m", "property": "Mössbauer parameters", "of": {"nucleus": "197Au"}, "method": {"name": "r²SCAN", "program": "dft", "known_error": "Those of linear gold(I) were 11 to 38% too small, and those of square-planar gold(III) up to 1.9 mm/s off, most of all where the measured one is near zero."}, "notes": ["Spin–orbit coupling is left out, which can move the gradients at and beside Au. In our tests it moved some heavy elements' by next to nothing, and Bi's in Bi₂Se₃ by over half.", "Where the asymmetry is near 1, the signs and Vzz's axis say little."], "values": {"sites": {"Au": {"isomer_shift_mm_per_s": null, "quadrupole_splitting_mm_per_s": -0.8, "Vzz_1e21_V_per_m2": -6.62, "asymmetry": 0.93, "Vzz_axis": "along its bonds to Ag and Al"}}}, "structure": {"cell": {"a": 9.079, "b": 3.068, "c": 7.472, "beta": 91.97}, "sites": [["Cu", "4i", 0.1418, 0, 0.4575], ["Ag", "2a", 0, 0, 0], ["Au", "4i", 0.2694, 0, 0.8157], ["Al", "4i", 0.4501, 0, 0.3045]], "relaxed_in": "r²SCAN", "starting_structure": "a calculated one from the Alexandria database"}, "ground_state": {"method": "r²SCAN", "program": "dft", "energy_above_hull_meV_per_atom": 56, "magnetic_order": "none"}, "notes_on_the_results": {"notes": ["The parameters are for atoms at rest. Velocities are for the γ ray of 77.3 keV. The splitting has the sign of eQVzz, for the ground level's tabulated quadrupole moment Q of +547 mb (Stone, IAEA, INDC(NDS)-0833, 2021).", "At Au the isomer shift comes out as +1.52 mm/s.", "By Löwdin's projections in the DFT code, Au's d orbitals hold 9.69 electrons, and dxy + dx²−y² − (dxz + dyz)/2 − dz² is +0.02, with z along the axis of Vzz. These counts move charge from anions to cations, so they compare only between sites with like neighbours, and to about 0.03 electron. A positive imbalance makes Vzz more positive, but uneven p orbitals, which aren't counted, often outweigh it.", "The isomer shift is against a source in Pt, from the density at the nucleus by a straight line that is fitted to the measured shifts of 12 sites. It misses those by nearly a fifth of their range, so the shift isn't given as a value."]}, "run_times": {"this_property": ["r²SCAN single point with electric field gradients (7 atoms, 3,888 k-points): 38 s on 16 vCPUs (Intel Xeon).", "r²SCAN single point with electric field gradients on a coarser k-mesh as a check (7 atoms, 1,764 k-points): 76 s on 4 vCPUs (Intel Xeon).", "r²SCAN single point (7 atoms, 864 k-points): 16 s on 16 vCPUs (AMD EPYC).", "Together these used 19 vCPU-minutes."]}}